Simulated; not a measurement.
{"formula": "C8H8HgN4S2", "space_group": "Fdd2", "property": "relaxed structure and formation energy", "method": {"name": "r²SCAN+rVV10", "program": "dft", "known_error": "On molecular and organic crystals with hydrogen in our tests, none with a Hubbard U, it put 14 formation energies 0.1 eV per atom below their measured enthalpies, and made volumes 5% too small, on average. Its competing phases and elements may have used any of our builds. Put on one zero, their energies agreed within 0.13 meV per atom in nine of ten, but about one magnetic run in fifty ended in another state."}, "notes": ["A learned potential took the relaxation's first steps, and DFT finished it. No distortion of lower symmetry was looked for, except any that an order of spins or orbitals brings, so the crystal may be unstable against one.", "The values with spin–orbit coupling rest on a further run, with no atom moved. All the others leave it out.", "The hull is built from a list of measured and predicted phases of these elements, in the same method. Most of those were relaxed by a learned potential and then loosely by DFT, which in a few left the potential's cell as it was.", "The formation energy leaves out zero-point energy, which matters with so much hydrogen.", "An organic compound can lie far above the hull and still keep, since its bonds change only over high barriers.", "The groups are judged by their atoms' distances, and leave out bonds to metals.", "A label such as C1 counts that element's sites, in the structure's order.", "Our list of phases has no other structure of this formula, so none was compared.", "The gap in r²SCAN+rVV10 is typically 20 to 30% too narrow, by our tests."], "values": {"formation_energy_eV_per_atom": 0.041, "energy_above_hull_meV_per_atom": 250, "cohesive_energy_eV_per_atom": 4.59, "band_gap_eV": 2.83, "gap_is_direct": false, "least_direct_gap_eV": 2.9, "density_g_per_cm3": 2.57, "volume_Å3_per_atom": 11.94, "magnetic_order": "none", "formation_energy_with_spin_orbit_eV_per_atom": 0.042, "band_gap_with_spin_orbit_eV": 2.81, "least_direct_gap_with_spin_orbit_eV": 2.88, "covalent_groups_of_non_metals_per_formula_unit": {"C6H8N2": 1, "CNS": 2}, "dimensions_of_bonding": 3, "is_polar": true, "nearest_neighbours_Å": {"C–H": 1.08, "C–N": 1.17, "C–S": 1.66, "Hg–S": 2.44}, "neighbours": {"Hg": "2 S at 2.44 Å and 4 N (1 at 2.66, 2 at 2.77 and 1 at 2.81 Å)", "C1": "1 N at 1.34 Å and 2 C at 1.40 and 1.49 Å", "C2": "1 H at 1.08 Å, 1 N at 1.33 Å and 1 C at 1.40 Å (N–C–C 122°)", "C3": "1 N at 1.17 Å and 1 S at 1.66 Å (N–C–S 176°)", "C4": "3 H at 1.09 Å and 1 C at 1.49 Å", "N1 and N2": "2 C at 1.33 to 1.34 Å (117 to 118° apart) and 1 Hg at 2.66 to 2.81 Å", "N3": "1 C at 1.17 Å and 1 Hg at 2.77 Å (C–N–Hg 156°)", "H1, H2, H3 and H4": "1 C at 1.08 to 1.09 Å", "S": "1 C at 1.66 Å and 1 Hg at 2.44 Å (C–S–Hg 99°)"}, "lowest_mixture_of_other_formulas": [{"formula": "C3H6N6", "space_group": "P2_1/c", "share_of_atoms": 0.29, "formation_energy_eV_per_atom": -0.23}, {"formula": "C", "share_of_atoms": 0.29}, {"formula": "(NH4)2S", "space_group": "Fm-3m", "share_of_atoms": 0.279, "formation_energy_eV_per_atom": -0.377, "structure_is_from": "OQMD"}, {"formula": "HgS", "space_group": "P3_221", "share_of_atoms": 0.087, "formation_energy_eV_per_atom": -0.242, "structure_is_from": "the Materials Project"}, {"formula": "(NH4)2S5", "space_group": "P2_1/c", "share_of_atoms": 0.054, "formation_energy_eV_per_atom": -0.3, "structure_is_from": "the Materials Project"}], "energy_above_that_mixture_meV_per_atom": 250}, "measured": ["Measured at 100 K: a = 12.846 Å, b = 21.180 Å and c = 8.384 Å (Mahmoudi and Morsali, CrystEngComm, 2009; COD 7201031). The relaxed volume is 3.7% smaller. In the measured cell, the relaxed fractional coordinates put every atom but H within 0.09 Å of its measured place, and every H within 0.20 Å. A measured place of H is often rough, above all where it was found with X-rays, which hardly see H and put it too near the atom that it is bonded to. One C atom's nearest N in the measured crystal lies at 1.14 Å, and in the relaxed one those two lie 1.17 Å apart. Either the calculation or the measurement may be at fault, since published coordinates are often much less sure than the cell.", "Measured: volume 12.40 Å³/atom (100 K, diffraction)."], "structure": {"cell": {"a": 12.653, "b": 21.055, "c": 8.245}, "sites": [["Hg", "8a", 0, 0, -0.0009], ["C", "16b", 0.0394, 0.0492, 0.5753], ["C", "16b", 0.041, 0.048, 0.4061], ["C", "16b", 0.049, 0.1738, 0.132], ["C", "16b", 0.0802, 0.1049, 0.6666], ["N", "8a", 0, 0, 0.3223], ["N", "8a", 0, 0, 0.6584], ["N", "16b", 0.0368, 0.128, 0.0544], ["H", "16b", 0.0198, 0.1229, 0.7491], ["H", "16b", 0.0752, 0.0868, 0.338], ["H", "16b", 0.1039, 0.1427, 0.5842], ["H", "16b", 0.1022, 0.341, 0.9913], ["S", "16b", 0.058, 0.2381, 0.2468]], "relaxed_in": "r²SCAN+rVV10", "before_relaxation": {"source": "a measured one from the Crystallography Open Database", "space_group": "Fdd2", "cell": {"a": 12.846, "b": 21.18, "c": 8.384}, "sites": [["Hg", "8a", 0, 0, 0], ["C", "16b", 0.0414, 0.0484, 0.5739], ["C", "16b", 0.0427, 0.0471, 0.4076], ["C", "16b", 0.0543, 0.1737, 0.1323], ["C", "16b", 0.084, 0.1032, 0.6633], ["N", "8a", 0, 0, 0.3221], ["N", "8a", 0, 0, 0.6545], ["N", "16b", 0.0412, 0.1293, 0.0578], ["H", "16b", 0.0301, 0.1204, 0.7338], ["H", "16b", 0.0752, 0.081, 0.3523], ["H", "16b", 0.1063, 0.1359, 0.5879], ["H", "16b", 0.1062, 0.3395, 0.9773], ["S", "16b", 0.0644, 0.2389, 0.247]]}}, "notes_on_the_results": {"notes": ["The formation energy is relative to solid Hg, graphite, N₂ molecules, H₂ molecules and orthorhombic S₈.", "No moments survive from a start with parallel spins.", "The band gap is indirect, from the zone-boundary point k = (1, 1, 0) to a point near k = (0.5, 0, 0). The least direct gap lies at a point near k = (0.58, 0.17, 0). Here k is in the reciprocal axes of the conventional cell."]}, "run_times": {"relaxation_and_ground_state": ["The learned potential PET-MAD, first guess at the structure, which DFT may not use (46 atoms): 19 s on 4 vCPUs (AMD EPYC).", "r²SCAN+rVV10 single point (46 atoms, 3×3×3 k-mesh, spin-polarised): 18 s on 16 vCPUs (AMD EPYC).", "r²SCAN+rVV10 single point (46 atoms, 15 k-points): 14 s on 4 vCPUs (AMD EPYC).", "r²SCAN+rVV10 relaxation, 2 runs (46 atoms): 18 s (75 k-points, 2 steps) and 38 s (3×3×3 k-mesh, 14 steps) on 16 vCPUs (AMD EPYC).", "r²SCAN+rVV10 single point with band energies, 2 runs (46 atoms, 3×3×3 k-mesh): 18 s (bands at 29 k-points) and 19 s (bands at 18 k-points) on 16 vCPUs (AMD EPYC).", "r²SCAN+rVV10+SOC single point with band energies (46 atoms, 15 k-points, bands at 11 k-points): 28 s on 16 vCPUs (AMD EPYC).", "Together these used 39 vCPU-minutes."]}}